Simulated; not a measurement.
{"material": "amorphous SiO₂/largely crystalline HfO₂ with an oxide layer of 75% Sm and 25% Ta", "family": "dipole layers between amorphous silica and largely crystalline hafnia", "design": {"dopant": "Sm", "codopant": "Ta", "share": 25}, "added_cations_1e14_per_cm2": {"Sm": 5.44, "Ta": 1.81}, "method": "Learned potentials made this structure. NEP89 quenched the two films, and PET-MAD relaxed them, and then, with every mass set to 25 u, melted the middle of the stack at 5000 K, held it at 3200 K for 4.5 ps, cooled it to 1400 K in 9 ps and then to 100 K, and relaxed it. r²SCAN in our DFT code at 500 eV (PAW, Γ point, dipole correction) then relaxed it for up to 12 steps, towards 0.12 eV/Å. Atoms tagged 0 stayed where the potentials put them, and those tagged 2 moved as one body. The undoped stacks' and crystalline oxides' values were calculated beforehand in our DFT code, with the same PAW files. A threshold shift is the vacuum step of a blank, which is the same stack with a layer of HfO₂, less this stack's. The learned potential is poor for open 4f shells, so it melted Y in place of Sm, and only the DFT relaxation tells the two apart. There Sm is trivalent, with its 4f electrons held in the core, so their levels are left out of the gap.", "check_against_measurements": "This method missed its check: for six elements, differences between mean shifts were 0.32 V off, where 0.25 was allowed and predicting no change gives 0.44. That supports a large change's direction, and not its size. The other quantities are unchecked. No measured shift was compared for Sm.", "limits": "There is no silicon channel, gate metal or fixed charge, and the layer was put at the interface by hand. The potentials have no explicit long-range electrostatics. PET-MAD's energies favour large dipoles more than r²SCAN's do, so it probably exaggerates differences between layers. The slab's free faces can set its gap. The melt's height is fixed by an assumed volume for each oxide, which the added thickness mostly repeats.", "note": "This is one small glass. Its step scatters from glass to glass by 0.6 to 1.2 V, depending on the layer, so only the mean of many is a prediction. A state's shares are as our DFT code divides it among the atoms, and another division would give other shares.", "caution": "Some of these results are doubtful; see the notes after them.", "zero_of_the_shifts": "The blank only adds HfO₂ to HfO₂, which should shift nothing, yet its vacuum step lies 0.26 ± 0.05 V from that of the stack with no layer, for an unknown cause. So the zero of these shifts is unsure by about that much, and those from the blank were mostly more negative than the measured ones.", "threshold_shift_of_all_cells_V": {"mean": -0.351, "standard_error": 0.07, "cells": 128, "mean_from_the_stack_with_no_layer": -0.087}, "r2SCAN": {"vacuum_step_hafnia_less_silica_eV": -0.858, "slab_gap_eV": 3.941, "highest_filled_state_shares": {"O": 0.94, "Si": 0.0, "Hf": 0.06, "Sm": 0.0, "Ta": 0.0}, "lowest_empty_state_shares": {"O": 0.37, "Si": 0.02, "Hf": 0.04, "Sm": 0.12, "Ta": 0.46}, "threshold_shift_V": -0.233, "largest_force_left_eV_per_angstrom": 0.076, "dopants": {"Sm": {"effective_coordination_number": 5.74, "oxygen_bond_angstrom": 2.354, "share_of_its_oxygens_on_Si": 0.21, "share_of_its_oxygens_on_Hf": 0.71}, "Ta": {"effective_coordination_number": 4.85, "oxygen_bond_angstrom": 1.947, "share_of_its_oxygens_on_Si": 0.18, "share_of_its_oxygens_on_Hf": 0.64}}, "Si_O_Si_bridges": 45, "oxygens_on_one_Si": 6, "O_O_bonds": 0}, "structure_from_the_learned_potentials": {"cell_angstrom": [10.5, 10.5, 30.0], "elements": "O O O Si O O Si Si O O O O O O Si O O Si Si O O O Si O O Si Si Si Si O O O Si Si O O O O O O O O O Si O Si O O O O O O Si Si Si O Si O Si O Si O O Si O Si Si O O O O O O O Hf Hf O O O Hf O O O Hf O Hf Hf O O O O Hf O Hf O O Hf O Hf O Hf O O Hf O Hf O O O O O O Hf O O O O Hf Hf Hf O O O O O Hf O Hf O O O Hf Hf Hf O O Hf O Hf O O O O O O O O Sm O O O O Sm Ta Sm O Sm Sm O O O Ta O Sm O O", "tags": "0101010001001100011110011111000000101000011100110011001110000000111100112121111221111222211111112111122221221222211122112221111212112112212211211111111111111111111111", "positions_angstrom": [[1.491, 1.993, 9.023], [2.492, 4.037, 10.587], [9.067, 2.102, 5.518], [6.823, 8.819, 10.583], [9.126, 8.83, 7.675], [3.657, 8.43, 13.363], [10.117, 4.784, 8.399], [3.852, 3.66, 6.686], [1.049, 8.034, 7.742], [5.852, 8.521, 9.351], [8.272, 7.332, 5.675], [5.706, 0.946, 8.244], [7.344, 2.064, 10.112], [0.317, 10.173, 9.112], [5.2, 6.271, 7.301], [8.322, 10.027, 5.48], [3.523, 3.583, 8.246], [0.654, 0.959, 9.985], [2.327, 3.971, 12.208], [0.713, 4.005, 12.406], [7.854, 7.64, 10.918], [2.605, 4.09, 5.774], [10.39, 8.672, 8.678], [1.644, 0.613, 11.246], [9.761, 6.128, 11.97], [8.451, 2.117, 11.323], [7.727, 1.16, 14.307], [9.965, 4.598, 11.555], [1.323, 4.971, 6.149], [8.034, 4.657, 5.871], [4.728, 7.453, 6.295], [4.507, 6.543, 8.748], [7.152, 0.854, 8.996], [3.943, 8.838, 6.591], [3.637, 8.323, 10.735], [4.949, 4.838, 6.597], [10.217, 4.631, 9.963], [9.481, 3.463, 7.695], [6.614, 1.457, 5.799], [8.233, 0.871, 7.776], [0.058, 4.29, 5.409], [7.561, 10.134, 10.01], [2.973, 2.474, 12.672], [4.319, 8.044, 9.3], [1.112, 4.947, 7.777], [1.286, 8.006, 6.129], [9.836, 1.587, 10.668], [3.756, 1.833, 10.237], [4.82, 10.1, 6.164], [6.773, 6.34, 7.562], [8.668, 3.662, 11.796], [10.254, 7.864, 10.067], [9.26, 3.594, 6.078], [5.319, 1.043, 6.654], [2.788, 2.901, 9.464], [5.912, 8.984, 11.918], [3.094, 1.236, 11.586], [9.29, 6.03, 7.76], [9.034, 8.709, 6.05], [0.013, 8.662, 5.401], [8.076, 6.075, 6.678], [2.578, 8.879, 5.741], [1.52, 6.485, 5.652], [8.101, 0.973, 6.154], [8.132, 10.112, 14.845], [4.282, 9.046, 12.058], [9.392, 7.585, 11.413], [9.578, 8.611, 12.675], [3.565, 8.89, 8.17], [4.25, 2.17, 6.258], [4.056, 0.151, 12.22], [8.098, 1.331, 12.72], [6.821, 5.362, 23.892], [1.157, 10.35, 20.376], [4.109, 5.6, 23.992], [3.787, 5.462, 20.295], [10.1, 3.212, 18.913], [0.3, 1.876, 21.769], [5.939, 7.795, 14.716], [4.226, 1.697, 24.032], [8.133, 0.248, 24.034], [4.089, 7.613, 19.352], [5.222, 2.507, 19.258], [8.832, 7.642, 20.384], [4.941, 3.003, 16.731], [6.89, 7.29, 23.206], [1.327, 3.556, 22.423], [5.187, 7.312, 24.425], [10.407, 3.48, 24.012], [2.56, 3.258, 15.468], [3.581, 10.257, 18.863], [0.139, 4.919, 19.837], [7.337, 3.665, 20.85], [2.171, 8.556, 20.1], [8.169, 1.336, 21.727], [1.281, 5.636, 18.429], [9.483, 9.07, 23.827], [5.65, 5.294, 19.711], [5.862, 4.321, 18.016], [0.232, 0.397, 17.418], [0.239, 1.242, 19.167], [7.95, 8.048, 24.599], [8.236, 6.172, 22.061], [9.099, 5.099, 23.586], [5.616, 1.946, 22.599], [3.979, 1.576, 17.948], [2.64, 2.106, 22.95], [4.819, 5.387, 22.177], [9.13, 5.999, 19.164], [2.255, 5.012, 23.429], [2.904, 10.489, 24.191], [8.408, 9.003, 22.117], [6.311, 3.868, 22.444], [0.156, 4.3, 16.496], [9.717, 8.57, 18.804], [3.669, 8.318, 16.104], [10.182, 6.759, 24.072], [4.098, 8.926, 23.662], [6.9, 6.255, 15.433], [5.422, 9.286, 19.365], [4.556, 3.647, 24.506], [5.417, 0.007, 24.152], [7.944, 3.287, 23.49], [7.713, 4.884, 16.759], [2.732, 6.889, 21.221], [7.191, 1.937, 19.936], [2.104, 4.205, 20.656], [9.31, 1.791, 23.369], [8.796, 0.829, 19.194], [0.131, 0.342, 23.979], [2.164, 2.438, 18.125], [8.912, 3.345, 16.904], [6.753, 0.107, 22.526], [3.535, 6.888, 17.476], [7.436, 2.85, 18.133], [2.802, 7.34, 23.888], [1.612, 0.21, 22.458], [5.425, 6.225, 16.981], [1.219, 6.817, 22.68], [5.724, 8.761, 22.259], [7.203, 8.365, 19.418], [10.446, 5.031, 21.939], [0.761, 8.786, 22.795], [6.13, 0.246, 20.491], [3.645, 0.612, 16.125], [8.58, 6.647, 14.287], [3.168, 4.998, 13.062], [3.95, 6.56, 14.344], [6.108, 1.244, 14.488], [2.532, 5.845, 16.049], [3.614, 4.841, 18.255], [3.165, 9.477, 21.787], [4.567, 3.005, 14.616], [9.142, 8.385, 14.572], [5.299, 9.742, 15.44], [0.296, 8.447, 15.451], [10.334, 7.043, 17.426], [1.943, 9.757, 16.53], [6.054, 10.029, 17.578], [0.418, 7.344, 20.718], [8.363, 7.917, 16.407], [2.002, 4.129, 16.947], [8.489, 2.172, 15.343], [8.324, 9.746, 17.711], [1.82, 8.169, 18.058], [5.637, 4.973, 14.523]]}, "structure_after_r2SCAN": {"cell_angstrom": [10.5, 10.5, 30.0], "elements": "O O O Si O O Si Si O O O O O O Si O O Si Si O O O Si O O Si Si Si Si O O O Si Si O O O O O O O O O Si O Si O O O O O O Si Si Si O Si O Si O Si O O Si O Si Si O O O O O O O Hf Hf O O O Hf O O O Hf O Hf Hf O O O O Hf O Hf O O Hf O Hf O Hf O O Hf O Hf O O O O O O Hf O O O O Hf Hf Hf O O O O O Hf O Hf O O O Hf Hf Hf O O Hf O Hf O O O O O O O O Sm O O O O Sm Ta Sm O Sm Sm O O O Ta O Sm O O", "tags": "0101010001001100011110011111000000101000011100110011001110000000111100112121111221111222211111112111122221221222211122112221111212112112212211211111111111111111111111", "positions_angstrom": [[1.491, 1.993, 9.023], [2.455, 4.016, 10.574], [9.067, 2.102, 5.518], [6.842, 8.803, 10.52], [9.126, 8.83, 7.675], [3.809, 8.473, 13.424], [10.117, 4.784, 8.399], [3.852, 3.66, 6.686], [1.049, 8.034, 7.742], [5.835, 8.557, 9.306], [8.272, 7.332, 5.675], [5.706, 0.946, 8.244], [7.339, 2.039, 10.124], [0.288, 10.189, 9.041], [5.2, 6.271, 7.301], [8.322, 10.027, 5.48], [3.523, 3.583, 8.246], [0.647, 0.938, 9.944], [2.258, 3.883, 12.186], [0.657, 3.977, 12.399], [7.83, 7.573, 10.778], [2.605, 4.09, 5.774], [10.39, 8.672, 8.678], [1.649, 0.475, 11.149], [9.709, 6.095, 11.912], [8.464, 2.072, 11.325], [7.755, 1.029, 14.264], [9.916, 4.561, 11.543], [1.323, 4.971, 6.149], [8.034, 4.657, 5.871], [4.728, 7.453, 6.295], [4.507, 6.543, 8.748], [7.152, 0.854, 8.996], [3.943, 8.838, 6.591], [3.678, 8.288, 10.762], [4.949, 4.838, 6.597], [10.195, 4.59, 9.954], [9.481, 3.463, 7.695], [6.614, 1.457, 5.799], [8.233, 0.871, 7.776], [0.058, 4.29, 5.409], [7.595, 10.112, 9.969], [2.812, 2.356, 12.608], [4.317, 8.043, 9.299], [1.112, 4.947, 7.777], [1.286, 8.006, 6.129], [9.859, 1.592, 10.648], [3.747, 1.818, 10.216], [4.82, 10.1, 6.164], [6.773, 6.34, 7.562], [8.626, 3.625, 11.794], [10.266, 7.88, 10.072], [9.26, 3.594, 6.078], [5.319, 1.043, 6.654], [2.782, 2.896, 9.457], [5.974, 8.996, 11.878], [3.058, 1.159, 11.522], [9.29, 6.03, 7.76], [9.034, 8.709, 6.05], [0.013, 8.662, 5.401], [8.076, 6.075, 6.678], [2.578, 8.879, 5.741], [1.52, 6.485, 5.652], [8.101, 0.973, 6.154], [8.055, 9.966, 14.809], [4.351, 9.04, 12.059], [9.339, 7.548, 11.364], [9.432, 8.539, 12.642], [3.565, 8.89, 8.17], [4.25, 2.17, 6.258], [4.08, 0.139, 12.167], [8.175, 1.23, 12.69], [6.713, 5.076, 23.857], [1.075, 10.071, 20.339], [4.001, 5.313, 23.957], [3.692, 5.2, 20.258], [10.059, 3.008, 18.904], [0.189, 1.59, 21.7], [6.049, 7.56, 14.578], [4.118, 1.411, 23.997], [8.025, -0.038, 23.999], [3.997, 7.417, 19.337], [5.151, 2.332, 19.206], [8.704, 7.391, 20.276], [4.92, 2.85, 16.668], [6.783, 7.004, 23.171], [1.219, 3.269, 22.388], [5.08, 7.026, 24.39], [10.299, 3.194, 23.976], [2.462, 3.144, 15.412], [3.461, 10.063, 18.698], [0.079, 4.736, 19.84], [7.204, 3.42, 20.797], [2.036, 8.27, 20.058], [8.037, 1.085, 21.712], [1.294, 5.431, 18.496], [9.376, 8.784, 23.792], [5.558, 5.12, 19.636], [5.84, 4.121, 17.967], [0.08, 0.276, 17.453], [0.138, 1.048, 19.252], [7.842, 7.762, 24.564], [8.128, 5.886, 22.026], [8.991, 4.813, 23.551], [5.508, 1.66, 22.564], [3.997, 1.381, 17.845], [2.532, 1.82, 22.915], [4.712, 5.1, 22.142], [9.036, 5.727, 19.114], [2.147, 4.726, 23.394], [2.796, 10.202, 24.156], [8.3, 8.717, 22.082], [6.203, 3.582, 22.409], [0.091, 4.209, 16.555], [9.632, 8.293, 18.735], [3.708, 8.144, 16.122], [10.074, 6.473, 24.037], [3.991, 8.64, 23.626], [6.929, 5.996, 15.365], [5.309, 9.107, 19.29], [4.448, 3.361, 24.472], [5.309, -0.279, 24.117], [7.836, 3.0, 23.455], [7.712, 4.669, 16.753], [2.605, 6.598, 21.168], [7.08, 1.692, 19.914], [2.034, 3.91, 20.638], [9.203, 1.505, 23.334], [8.746, 0.6, 19.309], [0.024, 0.056, 23.944], [2.172, 2.236, 18.024], [8.906, 3.128, 16.936], [6.645, -0.18, 22.491], [3.496, 6.695, 17.46], [7.402, 2.584, 18.098], [2.694, 7.054, 23.852], [1.505, -0.076, 22.423], [5.366, 5.991, 16.837], [1.111, 6.531, 22.645], [5.616, 8.475, 22.224], [7.084, 8.183, 19.348], [10.348, 4.745, 21.914], [0.653, 8.5, 22.76], [5.979, 0.024, 20.467], [3.645, 0.512, 15.972], [8.691, 6.382, 14.303], [3.172, 4.833, 13.038], [3.972, 6.433, 14.351], [6.142, 1.142, 14.368], [2.404, 5.728, 16.062], [3.569, 4.628, 18.175], [3.055, 9.19, 21.738], [4.513, 2.816, 14.492], [9.049, 8.189, 14.545], [5.347, 9.582, 15.312], [0.199, 8.33, 15.389], [10.31, 6.71, 17.264], [1.91, 9.664, 16.547], [5.954, 9.993, 17.578], [0.284, 7.036, 20.682], [8.23, 7.732, 16.32], [1.966, 3.942, 16.946], [8.531, 1.995, 15.322], [8.313, 9.641, 17.623], [1.759, 7.932, 18.012], [5.68, 4.776, 14.402]]}, "notes_on_the_results": {"known_limit": "Where our DFT code holds a lanthanide's 4f shell in the core, it uses pslibrary's PAW files with an added f projector. That projector was set by agreement with VASP, so a repeat in VASP isn't wholly independent. "}, "run_times": ["melt and quench of 2 cells with the learned potential PET-MAD, 64 runs (166 atoms): 3,091 to 5,809 s each on 4 vCPUs (AMD EPYC, Intel Xeon).", "r²SCAN relaxation in our DFT code, 128 runs (166 atoms): 147 to 1,119 s each on 16 vCPUs (AMD EPYC, Intel Xeon).", "HSE06 single point in our DFT code, 4 runs (166 atoms): 480 to 665 s each on 16 vCPUs (AMD EPYC)."]}